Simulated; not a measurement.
{"property": "capture of carriers at a defect's level", "host": "monoclinic HfO₂", "formula": "HfO2", "space_group": "P2_1/c", "defect": "C on a site of O next to Sn on a site of Hf", "symbol": "C_O–Sn_Hf", "level": "(+2/+1)", "lies_on": "site 2 of O's 2 kinds (3 Hf at a mean 2.08 Å in the crystal)", "method": "Every value is calculated by DFT, and not measured, in our plane-wave PAW DFT code. Each is under its method's name: the screened hybrid HSE06; DD-r²SCAN, which is r²SCAN with a share of 1/ε∞ = 0.22 of unscreened exact exchange; the middle-range hybrid HISS; or plain r²SCAN, whose gap is too narrow. The cell has 144 sites, on r²SCAN's lattice, with one mean-value k-point and smooth cutoffs centred on 510 eV (HSE06 and HISS) and 540 eV (DD-r²SCAN and r²SCAN). Each charge's start came from a search of many sites, shapes and spins in r²SCAN and HSE06, on an earlier build. HSE06 relaxed those starts. To find two states that a downhill path joins, one charge's structure is then given the other charge and relaxed. Each method relaxed both states at those spins, and followed each along the line through the minima, with closed shells kept unpolarised. Lower electronic states were searched for at both minima's structures, and not at the other points. The points take a looser SCF tolerance than the default, which moved a test's energy by under 0.2 meV. Where the carrier leaves its orbital on the defect, the difference of the two curves is extended as a straight line. Levels have Kumagai and Oba's correction (Phys. Rev. B 89, 195205), and count from that method's own band edges. The ions beyond the cell are added, as a second vibration that a point charge displaces, to the relaxation energies, Huang–Rhys factors, light, barriers and cross-sections. Cross-sections follow Alkauskas, Yan and Van de Walle (Phys. Rev. B 90, 075202), on each method's anharmonic curves. All take HSE06's electron–phonon coupling with the bands within 26 meV of the edge, uncorrected for the cell's charge, and a point charge's Sommerfeld factor at HSE06's harmonic mean mass. That analysis is by our own code. There is no spin–orbit coupling, dispersion term, vibrational entropy or narrowing of the gap by vibrations.", "lab_check": {"result": "This kind missed most of the marks that were set before it was compared with measurements. Only its levels passed. The figures are HSE06's, mostly for Si, Ge and GaN, and no gate oxide or silicon nitride was checked.", "levels": "Passed in HSE06 and DD-r²SCAN, and missed in the other two. 55 of 57 were found, and missed by 0.13 eV on average (10% of the gap), and by up to 0.67. DD-r²SCAN's missed by 0.13, HISS's by 0.18 and r²SCAN's by 0.28. Differences within a host missed by 0.14 eV, which is 90% of their mean size, though those over 0.2 eV had the right sign in 93% of pairs. The only three in oxides (Ga₂O₃ and ZnO) were all about 0.4 eV too shallow (34 to 71% of their depth). HSE06's gaps of GaN and AlN are 8% too narrow, and the other hybrids' 5 to 16% too wide. Oxides' gaps may be further off.", "relaxation_energies": "Missed. 20 were too large by 0.17 eV on average (53% of the measured mean), as an offset and not a factor, and the other hybrids' were larger still. In GaN about 0.07 eV of that comes from how the measured ones are defined. Changes within a host were good to 28%, and those over 0.1 eV had the right sign in 96% of pairs. Ten phonon energies were 37% too low, largely as they leave out the ions beyond the cell.", "light": "Missed. All 16 energies were too low, by 0.45 eV on average (17%; DD-r²SCAN's missed by 12% and HISS's by 11%) and by up to 1.3 in ZnO, though changes over 0.2 eV within a host all had the right sign. Ten widths in GaN were within 11% on average, but their order was unreliable.", "cross_sections": "Missed badly. 30 of 44 got a value. The 16 that release under three times their relaxation energy were off by a median factor of 10, and by up to 10⁵. The other 14 were off by a median factor of about 6,000, and by up to 10¹⁰ or more, nearly all too low, as were all 7 at attractive centres.", "barriers": "Missed. The cross-sections' own had a value for only 11, which missed by 0.02 eV on average, or as much as their size. Of the 16 classical barriers on the curves, 8 were under 0.1 eV, and the rest were 0.12 to 2.3 eV. So a high barrier or a small cross-section here doesn't show that the real capture is slow."}, "known_error": "A random sample, of 69 levels of 25 defects, was repeated in HSE06 in a cell about twice as large, at one k-point. In gaps over 2 eV the levels moved by 0.3% of the gap on average, the relaxation energies by 1.5% of their mean and the barriers by 5% of theirs. In narrower gaps those were 1.3%, 7% and 27%, the last mostly in a few cases. Cross-sections typically moved under twofold, but at worst by over 10⁵ (in Ge). By the later, fuller set of those repeats, about one in nine distances between the minima, and one in seven Huang–Rhys factors, moved by 10% or more. Searching 26 crossings in all coordinates changed their barriers by about 20% of their mean, and lowered 5 by over 0.1 eV. In a small cell, VASP's HSE06 repeated 172 sums of the two relaxation energies to 0.3% of their mean in the wider gaps, and to 0.5% in the narrower. In one more it ended in another electronic state, and was 55% higher. A barrier that rests on an extended curve is rough. Searching 61 defects again, with three times the random moves, found a lower state at 7 of their 183 stable charges (4%).", "definitions": "Q is the mass-weighted distance along the straight line from the higher charge's minimum (x = 0) to the lower's (x = 1). A charge's relaxation energy is its energy at the other's structure above its own minimum. Its phonon energy is from the cell's curvature along Q about that minimum, and its Huang–Rhys factor counts the phonons in its relaxation. A barrier on the curves is the least classical energy at which the two states meet, with the carrier at its band's edge. Tunnelling or a crossing off the line can make a real activation energy far lower, and a repulsive centre's field adds to it. Marcus's is (released − λ)²/4λ, for the mean relaxation energy λ, where the two are within twofold. A capture is inverted if it releases more than the final charge's relaxation energy. Light's energies are vertical ones, between the level and that band's edge. They're given where they lie in the gap and both charges keep the carrier on the defect, and don't show that it glows. A width is at half height, for a Gaussian. It takes one vibration along the line for all those in the cell, and so is narrower than they would give wherever soft and stiff ones both take part. A cross-section is for direct capture by many phonons alone, into one final structure, and is the coefficient over √(3kT/m), with the density-of-states mass. It leaves out capture through excited or hydrogen-like states, other vibrations, Auger capture and light, so a real one can be far larger. The carrier is taken to be in its band, though many oxides trap holes by themselves. A host's atom between the sites, with an empty site beside it, has sometimes just swung aside by about 1 Å, with its bonds whole. A small v is a vacancy.", "notes_with_values_in_HSE06_unless_they_name_another_method": ["In this host HSE06 traps a hole with no defect, about 0.11 eV from its band's edge. So a defect binds one only by as much as its level is deeper than that.", "Some of these results are doubtful; see the notes after them."], "band_gap_eV": {"HSE06": 5.72, "DD-r²SCAN": 6.58, "HISS": 6.58, "r²SCAN": 4.59}, "level_above_valence_band_eV": {"HSE06": 2.3, "DD-r²SCAN": 2.62, "HISS": 2.8, "r²SCAN": 1.52}, "distance_between_the_minima_u½Å": {"HSE06": 3.04, "DD-r²SCAN": 2.97, "HISS": 2.9, "r²SCAN": 3.22}, "longest_move_of_an_atom_Å": {"HSE06": 0.23, "DD-r²SCAN": 0.22, "HISS": 0.21, "r²SCAN": 0.3}, "part_of_each_relaxation_energy_from_ions_beyond_the_cell_eV": 0.28, "states": [{"charge": 2, "net_spin_μB": 0, "structure_in_HSE06": "One O lies between the sites, with 1 C at 1.28 Å, 2 Hf at 2.29 to 2.33 Å, 5 O at 2.59 to 2.85 Å and 1 Sn at 2.91 Å. One C lies 0.77 Å from a 3-fold site of O, with 1 O at 1.28 Å, 1 Sn at 2.15 Å and 2 Hf at 2.38 to 2.55 Å. One Sn lies on a 7-fold site of Hf, with 6 O at 2.07 to 2.56 Å and 1 C at 2.15 Å. A 3-fold site of O is empty, 1.07 Å from the O, 2.30 Å from the C and 3.90 Å from the Sn.", "relaxation_energy_eV": {"HSE06": 1.27, "DD-r²SCAN": 1.32, "HISS": 1.39, "r²SCAN": 1.16}, "phonon_energy_meV": {"HSE06": 31, "DD-r²SCAN": 33, "HISS": 34, "r²SCAN": 29}, "Huang_Rhys_factor": {"HSE06": 35.0, "DD-r²SCAN": 35.0, "HISS": 36.0, "r²SCAN": 34.0}}, {"charge": 1, "net_spin_μB": 1, "structure_in_HSE06": "One C lies 0.71 Å from a 3-fold site of O, with 1 O at 1.40 Å, 1 Sn at 2.13 Å and 2 Hf at 2.32 to 2.33 Å. One Sn lies on a 7-fold site of Hf, with 6 O at 2.06 to 2.62 Å and 1 C at 2.13 Å. Those two atoms are 2.13 Å apart. Of the host's other atoms, these have drawn apart: Hf–O from 2.14 to 3.04 Å.", "relaxation_energy_eV": {"HSE06": 1.35, "DD-r²SCAN": 1.38, "HISS": 1.42, "r²SCAN": 1.35}, "phonon_energy_meV": {"HSE06": 31, "DD-r²SCAN": 32, "HISS": 34, "r²SCAN": 29}, "Huang_Rhys_factor": {"HSE06": 38.0, "DD-r²SCAN": 37.0, "HISS": 37.0, "r²SCAN": 40.0}}], "electron_capture": {"reaction": "C_O–Sn_Hf(+2) + e⁻ → C_O–Sn_Hf(+1)", "centre": "attractive", "energy_released_eV": {"HSE06": 3.42, "DD-r²SCAN": 3.96, "HISS": 3.78, "r²SCAN": 3.06}, "barrier_rests_on_an_extended_curve_in": "r²SCAN", "Marcus's_barrier_eV": {"HSE06": 0.85, "DD-r²SCAN": 1.25, "HISS": 1.01, "r²SCAN": 0.65}, "emitted_light_eV": {"HSE06": 2.06, "DD-r²SCAN": 2.57, "HISS": 2.36, "r²SCAN": 1.72}, "its_width_at_0_K_eV": {"HSE06": 0.56, "DD-r²SCAN": 0.57, "HISS": 0.58, "r²SCAN": 0.56}, "absorbed_light_that_frees_the_carrier_eV": {"HSE06": 4.68, "DD-r²SCAN": 5.28, "HISS": 5.17, "r²SCAN": 4.22}, "doubts_on_the_cross_section": "An attractive centre often captures much faster through its hydrogen-like states.", "direct_multiphonon_cross_section_at_300_K_cm²": {"HSE06": 8.1e-22, "DD-r²SCAN": "under 1e-24", "HISS": 7e-24, "r²SCAN": 3.2e-19}, "in_HSE06": {"coupling_eV_per_u½Å": 0.019, "coupling_taken_at": "C_O–Sn_Hf(+1)", "Sommerfeld_factor_at_300_K": 21.0, "coefficient_at_300_K_cm³_per_s": 7.6e-15, "cross_section_cm²": {"150 K": 4e-23, "450 K": 1.6e-20}, "its_activation_energy_near_300_K_eV": 0.17}}, "hole_capture": {"reaction": "C_O–Sn_Hf(+1) + h⁺ → C_O–Sn_Hf(+2)", "centre": "repulsive", "energy_released_eV": {"HSE06": 2.3, "DD-r²SCAN": 2.62, "HISS": 2.8, "r²SCAN": 1.52}, "barrier_on_the_curves_eV": {"r²SCAN": 0.04}, "Marcus's_barrier_eV": {"HSE06": 0.19, "DD-r²SCAN": 0.3, "HISS": 0.35, "r²SCAN": 0.01}, "emitted_light_eV": {"HSE06": 1.04, "DD-r²SCAN": 1.3, "HISS": 1.41, "r²SCAN": 0.36}, "its_width_at_0_K_eV": {"HSE06": 0.52, "DD-r²SCAN": 0.54, "HISS": 0.56}, "absorbed_light_that_frees_the_carrier_eV": {"HSE06": 3.66, "DD-r²SCAN": 4.01, "HISS": 4.21, "r²SCAN": 2.87}, "doubts_on_the_cross_section": "With the coupling at C_O–Sn_Hf(+1) instead, HSE06 gives 5.4e-22 cm².", "direct_multiphonon_cross_section_at_300_K_cm²": {"HSE06": 8.5e-24, "DD-r²SCAN": "under 1e-24", "HISS": "under 1e-24", "r²SCAN": 2.2e-21}, "in_HSE06": {"coupling_eV_per_u½Å": 0.0003, "coupling_taken_at": "C_O–Sn_Hf(+2)", "Sommerfeld_factor_at_300_K": 0.0014, "coefficient_at_300_K_cm³_per_s": 5.6e-17, "cross_section_cm²": {"150 K": "under 1e-24", "450 K": 6.9e-23}, "its_activation_energy_near_300_K_eV": 0.13}}, "agreement_between_methods": {"the_level_lies": {"in the gap's lower half": "HSE06, DD-r²SCAN, HISS and r²SCAN"}, "the_lower_barrier_on_the_curves_is": {"the hole's": "HSE06, DD-r²SCAN, HISS and r²SCAN"}, "the_electron's_capture_is": {"inverted": "HSE06, DD-r²SCAN, HISS and r²SCAN"}, "the_hole's_capture_is": {"inverted": "HSE06, DD-r²SCAN, HISS and r²SCAN"}, "range_of_λ_among_the_hybrids_as_percent_of_its_mean": 7}, "atoms_in_HSE06": {"orbital_that_takes_the_carrier": "By Löwdin's projections at x = 0.5 and one k-point, which can make like atoms differ, it has 55% on C1 (mostly p), 12% on Hf2 (mostly d) and 11% on O1 (mostly p), and 1% on the half of the atoms that is furthest from the defect.", "bonds_and_near_distances_that_change_most_Å_from_+2_to_+1": ["Hf2–C1 2.551 → 2.329", "Hf2–O1 2.295 → 2.127", "O1–C1 1.282 → 1.399", "Hf1–O1 2.335 → 2.218", "Hf5–O9 2.136 → 2.057", "Hf4–C1 2.383 → 2.315"], "columns": "atom | place at x = 0, in Å from the defect's middle | move to x = 1, in Å | moments at x = 0 and 1, in μB | Bader charges likewise", "nearest_atoms": ["O1 | 0.35 0.03 -0.64 | 0.03 0.09 -0.19 | 0.00 0.10 | -1.32 -1.29", "C1 | 0.33 0.40 0.59 | -0.05 0.11 -0.08 | 0.00 0.54 | 0.19 -0.35", "Sn1 | -1.16 -0.61 1.75 | 0.10 -0.01 -0.05 | 0.00 0.03 | 2.39 2.37", "O2 | -2.21 -2.03 2.84 | 0.01 0.01 -0.01 | 0.00 0.00 | -1.38 -1.39", "O3 | 0.66 -1.60 1.95 | -0.07 -0.18 0.12 | 0.00 0.02 | -1.32 -1.35", "O4 | -0.33 0.22 3.51 | 0.03 0.01 -0.03 | 0.00 0.00 | -1.36 -1.36", "O5 | -1.82 -1.92 0.22 | 0.01 -0.02 -0.01 | 0.00 0.00 | -1.38 -1.39", "O6 | -2.70 0.61 2.59 | 0.04 -0.01 -0.02 | 0.00 0.00 | -1.39 -1.39", "Hf1 | 2.34 -0.96 -1.36 | -0.07 0.03 0.03 | 0.00 0.02 | 2.76 2.77", "Hf2 | -0.87 1.93 -1.07 | 0.05 -0.07 0.03 | 0.00 0.12 | 2.71 2.69", "Hf3 | -0.31 -0.56 -3.74 | -0.01 0.01 0.02 | 0.00 0.00 | 2.75 2.75", "O7 | -1.59 0.67 -2.63 | -0.05 0.00 -0.02 | 0.00 0.01 | -1.41 -1.41", "Hf4 | 1.86 2.13 1.20 | -0.06 0.00 -0.04 | 0.00 0.04 | 2.69 2.69", "O9 | 0.97 2.68 -0.69 | 0.03 0.10 -0.03 | 0.00 0.01 | -1.36 -1.37", "Hf5 | 2.19 4.27 -1.43 | 0.01 0.01 -0.01 | 0.00 0.00 | 2.79 2.77"]}, "curves_in_HSE06": {"columns": "x | Q in u½Å | the cell's energy in eV above its own minimum, of C_O–Sn_Hf(+2) | of C_O–Sn_Hf(+1). Brackets mark a point that the curve leaves out, as one charge's electrons are changing their state there or before it, and a dash one that wasn't obtained.", "points": ["-1.50 | -4.57 | 2.607 | –", "-1.11 | -3.39 | 1.407 | (4.531)", "-0.74 | -2.25 | 0.608 | 3.185", "-0.37 | -1.12 | 0.147 | 1.991", "0.00 | 0.00 | 0.000 | 1.069", "0.25 | 0.76 | 0.065 | 0.603", "0.50 | 1.52 | 0.256 | 0.268", "0.75 | 2.28 | 0.565 | 0.067", "1.00 | 3.04 | 0.983 | 0.000", "1.36 | 4.14 | 1.763 | 0.142", "1.74 | 5.30 | 2.794 | 0.606", "2.12 | 6.45 | 4.036 | 1.410", "2.50 | 7.62 | (5.517) | 2.614"]}, "host_crystal": {"primitive_cell_Å": ["5.1136 0.0000 -0.0068", "0.0000 5.1816 0.0000", "-0.8647 0.0000 5.2237"], "supercell_matrix": [[-1, 2, -1], [1, 2, 1], [2, -1, -1]], "nearest_image_Å": 12.4, "means_over_directions_in_r²SCAN": {"optical_permittivity": 4.55, "static_permittivity": 17.6, "mean_longitudinal_optical_phonon_meV": 83}, "masses_of_one_band_and_valley_in_HSE06": {"electron": {"density_of_states": 1.6, "harmonic_mean": 1.3}, "hole": {"density_of_states": 3.1, "harmonic_mean": 2.7}}}, "notes_on_the_results": {"notes_with_values_in_HSE06_unless_they_name_another_method": ["This C_O–Sn_Hf(+2) lies 0.88 eV above the lowest that was found at that charge, and so is metastable. The level between the two charges' lowest states is at 3.18 eV from the valence band's edge.", "At its own structure C_O–Sn_Hf(+2) has a lower electronic state than the one whose values are given: by 0.04 eV in DD-r²SCAN (net spin 0 μB).", "At the other charge's structure C_O–Sn_Hf(+2) has a lower electronic state than the one whose values are given: by 0.19 eV in HSE06 (net spin 2 μB), 0.35 eV in DD-r²SCAN (net spin 2 μB), 0.20 eV in HISS (net spin 0 μB) and 0.24 eV in r²SCAN (net spin 2 μB).", "C_O–Sn_Hf(+1) is never the lowest charge (a negative U), by at least 0.15 eV: +2 and -2 are equal at 3.03 eV from the valence band's edge, though their lowest states and its own aren't all on one kind of site."]}, "run_times": ["HSE06 relaxation and search for lower electronic states in our DFT code, 4 runs (144 atoms): 29 to 64 s each on one H100.", "HSE06 in our DFT code: both charges' relaxations, the points of both curves, and the searches for lower electronic states (144 atoms): 282 s on one H100.", "HSE06 relaxation of the perfect supercell, and band edges in the primitive cell, in our DFT code (144 atoms): 19 s on one H200.", "HSE06 electron–phonon couplings with the band edges in our DFT code (144 atoms): 169 s on one H100.", "DD-r²SCAN in our DFT code: both charges' relaxations, the points of both curves, and the searches for lower electronic states (144 atoms): 606 s on one H100.", "DD-r²SCAN relaxation of the perfect supercell, and band edges in the primitive cell, in our DFT code (144 atoms): 17 s on one H200.", "HISS in our DFT code: both charges' relaxations, the points of both curves, and the searches for lower electronic states (144 atoms): 409 s on one H100.", "HISS relaxation of the perfect supercell, and band edges in the primitive cell, in our DFT code (144 atoms): 49 s on one H200.", "r²SCAN in our DFT code: both charges' relaxations, the points of both curves, and the searches for lower electronic states (144 atoms): 1,569 s on 32 vCPUs (Intel Xeon 6975P-C).", "r²SCAN relaxation of the perfect supercell, and band edges in the primitive cell, in our DFT code (144 atoms): 20 s on 32 vCPUs (AMD EPYC)."]}